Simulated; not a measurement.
{"material": "amorphous Sn₇₈In₂₂ oxide", "family": "amorphous oxide semiconductors", "design": {"base": "Sn", "second": "In", "second_percent": 22, "third": null, "third_percent": 0, "fourth": null, "fourth_percent": 0}, "nominal_atomic_percent": {"In": 7.61, "O": 65.4, "Sn": 26.99}, "method": "One cell of this glass, which learned potentials quenched from the melt and DFT then relaxed. One cell's values scatter about the glass's. Springs kept the hot anions from pairing. So fast a quench leaves more disorder than a real glass has, and the composition may really crystallise or unmix. VASP then calculated the cells in r²SCAN+rVV10 at one k-point, without spin. A cell counts as relaxed if no force is over 0.15 eV/Å. A learned potential proposes how the ions follow a strain or a field, and directions in which it slides are pinned. That can leave one cell's modulus a fifth too high. The moduli are Voigt's averages, an upper bound. Neighbours are counted within 1.32 times the cation's usual distance to its three nearest anions, and their means are over the cations. The mean bond length averages each kind of bond's median. The formation energy is from the elements' crystals and molecules, whose runs had their own cutoff and k-meshes, with no correction. The electrons' responses are plain r²SCAN's. The spectrum is of independent electrons on a finer mesh, with the empty bands raised by HSE06's shift. Tauc's line is fitted where α is 30,000 to 200,000 per cm, and no gap is given where it ends well below the cells' lowest transitions. The index is at 633 nm, from ε∞ in a finite field, with that spectrum's dispersion.", "check_against_measurements": {"summary": "Against measurements on dense films and bulk glasses of oxides and oxynitrides, this method's mean error, and its root-mean-square error in a change, were: density 1% low and 5% (45 cases); Young's modulus 18% low and 21% (29 cases); index 1% high and 3% (34 cases); dielectric constant κ 3% low and 37% (76 cases); Tauc gap 13% low and 23% (31 cases, and 1 with no value). Over amorphous materials of all sorts, they were 1% high and 2% for 50 bond lengths, and 1% high and 13% for 53 coordination numbers. No formation energy or thermal conductivity was compared.", "properties": {"density": {"bar": "met", "least_change_taken_as_resolved": "12%"}, "Young's modulus": {"bar": "missed, with an error in a change of 21% (23% among films), against a bar of 11% and 64% for predicting no change", "least_change_taken_as_resolved": "26%"}, "refractive index": {"bar": "missed, with an error in a change of 4.1% among films, against a bar of 3.5% and 19% for predicting no change", "least_change_taken_as_resolved": "7%"}, "dielectric constant κ": {"bar": "missed, with an error in a change of 37% (45% among films), against a bar of 15% and 90% for predicting no change", "least_change_taken_as_resolved": "57%"}, "mean bond length": {"bar": "missed, with an error in a change of 2.7% among films, against a bar of 2% and 22% for predicting no change", "least_change_taken_as_resolved": "4%"}, "mean coordination number": {"bar": "missed, with an error in a change of 13% (15% among films), against a bar of 10% and 69% for predicting no change", "least_change_taken_as_resolved": "17%"}}}, "atoms_in_the_cell": {"In": 8, "O": 68, "Sn": 28}, "density_g_per_cm3": 6.535, "youngs_modulus_gpa": 128.824, "mean_coordination": 5.833, "mean_bond_length_angstrom": 2.088, "formation_energy_ev_per_atom": -1.747, "bulk_modulus_gpa": 117.666, "shear_modulus_gpa": 48.888, "failures": [], "structure_from_the_learned_potential": {"cubic_cell_side_angstrom": 11.072, "positions_angstrom": {"In": [[10.768, 8.996, 9.517], [0.013, 8.787, 4.115], [0.892, 1.77, 10.74], [0.643, 6.723, 6.991], [8.006, 5.998, 1.181], [1.948, 4.704, 9.713], [4.391, 10.985, 0.042], [1.626, 9.972, 1.474]], "O": [[0.981, 8.707, 7.865], [9.663, 1.267, 5.064], [3.639, 9.289, 1.214], [7.105, 9.326, 5.872], [9.074, 9.607, 4.077], [3.661, 8.804, 4.255], [9.794, 7.467, 8.302], [10.755, 6.912, 5.034], [8.725, 9.766, 9.868], [10.769, 2.404, 1.6], [1.333, 9.89, 5.364], [7.018, 5.052, 4.012], [9.232, 4.398, 5.455], [0.832, 4.479, 6.335], [4.146, 3.517, 1.771], [4.775, 0.7, 2.047], [6.043, 5.116, 1.127], [9.445, 2.391, 7.755], [1.473, 3.702, 0.408], [8.651, 4.135, 10.353], [10.18, 6.184, 0.313], [5.959, 7.819, 1.003], [7.713, 0.104, 7.463], [5.825, 7.391, 4.074], [2.188, 0.18, 11.015], [6.943, 8.443, 8.353], [6.515, 9.642, 3.07], [6.852, 0.844, 4.576], [6.062, 4.042, 9.295], [8.243, 5.194, 7.918], [5.116, 0.792, 7.287], [4.021, 4.75, 10.425], [1.301, 8.141, 2.626], [8.192, 7.005, 5.676], [6.81, 2.392, 1.098], [4.461, 9.001, 6.701], [3.846, 2.897, 6.599], [5.303, 2.925, 3.96], [2.504, 6.653, 5.944], [8.668, 1.135, 2.29], [2.677, 11.002, 7.508], [5.748, 6.231, 6.878], [0.851, 1.464, 6.429], [4.39, 5.309, 4.9], [0.267, 5.554, 8.808], [0.197, 10.57, 2.87], [7.912, 7.009, 10.447], [3.983, 0.788, 4.781], [8.822, 6.994, 2.898], [6.782, 3.297, 6.649], [10.906, 11.05, 8.901], [9.795, 9.793, 6.595], [0.363, 8.744, 0.291], [5.284, 9.905, 9.548], [6.58, 10.554, 0.531], [10.961, 3.161, 4.002], [2.274, 6.51, 0.004], [4.059, 6.509, 2.373], [8.911, 4.364, 2.154], [1.818, 2.615, 8.999], [4.959, 7.164, 9.699], [3.15, 5.077, 7.928], [9.863, 1.597, 10.585], [2.608, 3.677, 3.948], [0.496, 5.473, 2.645], [1.877, 1.607, 2.495], [7.367, 1.69, 9.563], [4.385, 1.792, 10.043]], "Sn": [[4.392, 7.251, 5.556], [5.549, 1.988, 5.693], [4.84, 8.543, 2.613], [1.232, 3.598, 2.406], [5.317, 3.307, 0.058], [3.261, 10.25, 5.632], [4.951, 5.544, 8.598], [0.636, 10.651, 7.11], [7.361, 5.152, 5.968], [8.84, 2.745, 0.866], [3.384, 1.708, 8.197], [5.925, 10.061, 7.679], [8.476, 8.325, 7.14], [10.503, 1.25, 3.231], [8.358, 10.948, 5.521], [3.693, 2.003, 3.134], [7.647, 8.206, 4.057], [9.451, 5.853, 9.527], [4.321, 6.513, 0.392], [7.789, 3.309, 8.536], [10.606, 2.909, 6.122], [0.723, 6.934, 1.162], [2.765, 4.524, 5.859], [8.943, 0.579, 9.108], [6.776, 0.481, 2.282], [9.859, 5.353, 3.792], [5.232, 4.841, 3.097], [6.885, 8.83, 10.46]]}}, "structure_relaxed_by_dft": {"cubic_cell_side_angstrom": 11.064, "positions_angstrom": {"In": [[10.756, 8.988, 9.514], [0.008, 8.781, 4.117], [0.889, 1.762, 10.723], [0.643, 6.717, 6.984], [7.983, 6.008, 1.188], [1.947, 4.702, 9.707], [4.389, 10.973, 0.032], [1.628, 9.968, 1.48]], "O": [[0.977, 8.701, 7.856], [9.666, 1.263, 5.063], [3.638, 9.276, 1.208], [7.088, 9.331, 5.866], [9.062, 9.605, 4.073], [3.655, 8.802, 4.248], [9.785, 7.46, 8.302], [10.741, 6.905, 5.031], [8.717, 9.754, 9.869], [10.758, 2.418, 1.6], [1.331, 9.896, 5.351], [7.011, 5.051, 4.003], [9.22, 4.392, 5.446], [0.83, 4.475, 6.336], [4.132, 3.508, 1.764], [4.771, 0.703, 2.035], [6.033, 5.102, 1.121], [9.434, 2.39, 7.746], [1.487, 3.691, 0.412], [8.66, 4.124, 10.341], [10.168, 6.2, 0.311], [5.975, 7.806, 1.016], [7.715, 0.103, 7.467], [5.817, 7.389, 4.073], [2.194, 0.184, 11.01], [6.945, 8.43, 8.344], [6.49, 9.65, 3.079], [6.858, 0.857, 4.573], [6.061, 4.04, 9.285], [8.239, 5.196, 7.909], [5.119, 0.785, 7.272], [4.013, 4.748, 10.416], [1.308, 8.131, 2.635], [8.174, 7.004, 5.664], [6.806, 2.39, 1.101], [4.456, 8.984, 6.703], [3.842, 2.892, 6.588], [5.3, 2.917, 3.947], [2.498, 6.649, 5.935], [8.668, 1.128, 2.291], [2.68, 10.989, 7.507], [5.75, 6.236, 6.872], [0.858, 1.469, 6.439], [4.396, 5.3, 4.901], [0.267, 5.552, 8.808], [0.18, 10.555, 2.857], [7.894, 6.992, 10.428], [3.983, 0.78, 4.77], [8.811, 7.004, 2.893], [6.768, 3.297, 6.646], [10.897, 11.046, 8.898], [9.789, 9.786, 6.584], [0.374, 8.743, 0.293], [5.284, 9.896, 9.537], [6.591, 10.541, 0.531], [10.963, 3.154, 4.006], [2.276, 6.507, 0.01], [4.056, 6.494, 2.376], [8.892, 4.369, 2.156], [1.819, 2.616, 8.994], [4.97, 7.164, 9.701], [3.155, 5.075, 7.916], [9.848, 1.584, 10.592], [2.607, 3.674, 3.944], [0.484, 5.466, 2.636], [1.862, 1.586, 2.505], [7.355, 1.693, 9.564], [4.384, 1.792, 10.026]], "Sn": [[4.385, 7.244, 5.549], [5.548, 1.987, 5.683], [4.833, 8.532, 2.611], [1.233, 3.596, 2.408], [5.311, 3.301, 0.055], [3.262, 10.237, 5.631], [4.955, 5.548, 8.589], [0.64, 10.644, 7.108], [7.352, 5.146, 5.96], [8.833, 2.751, 0.873], [3.383, 1.708, 8.185], [5.926, 10.047, 7.668], [8.476, 8.313, 7.128], [10.5, 1.251, 3.227], [8.354, 10.946, 5.521], [3.683, 1.995, 3.127], [7.632, 8.212, 4.051], [9.44, 5.85, 9.52], [4.319, 6.506, 0.395], [7.785, 3.308, 8.528], [10.598, 2.907, 6.114], [0.725, 6.933, 1.165], [2.762, 4.521, 5.852], [8.932, 0.577, 9.107], [6.774, 0.479, 2.283], [9.845, 5.357, 3.788], [5.226, 4.826, 3.093], [6.882, 8.816, 10.448]]}}, "run_times": ["melt and quench on the learned potential PET-MAD-S 1.6 (with VASP's single points, to correct its pressure), 3 runs (101 to 104 atoms): 3,088 to 4,168 s each on 16 vCPUs (AMD EPYC, Intel Xeon).", "r²SCAN+rVV10 relaxation in VASP, 6 runs (101 to 104 atoms): 486 to 1,232 s each on 16 vCPUs (AMD EPYC).", "r²SCAN response to a field in VASP, 4 runs (101 to 104 atoms): 1,845 to 4,033 s each on 16 vCPUs (AMD EPYC, Intel Xeon).", "r²SCAN+rVV10 force constants in VASP, 4 runs (101 to 104 atoms): 795 to 1,516 s each on 16 vCPUs (AMD EPYC, Intel Xeon).", "r²SCAN+rVV10 elastic constants in VASP, 4 runs (101 to 104 atoms): 1,222 to 1,361 s each on 16 vCPUs (AMD EPYC, Intel Xeon).", "HSE06 levels in VASP, 4 runs (101 to 104 atoms): 214 to 409 s each on 16 vCPUs (AMD EPYC, Intel Xeon).", "r²SCAN optical spectrum in VASP, 4 runs (101 to 104 atoms): 1,301 to 1,532 s each on 16 vCPUs (AMD EPYC, Intel Xeon).", "melt and quench on the learned potential PET-MAD-S 1.6, 3 runs (101 to 104 atoms): 3,226 to 4,883 s each on 16 vCPUs (AMD EPYC, Intel Xeon).", "r²SCAN+rVV10 elastic constants in VASP, with no result, 2 runs: 1,453 to 1,991 s each on 16 vCPUs (AMD EPYC, Intel Xeon)."]}